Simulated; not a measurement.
{"formula": "Sc4Ni2Pt", "space_group": "R-3m", "property": "orbital make-up of the electronic states", "method": {"name": "r²SCAN, with Löwdin's projections of the states", "program": "our DFT code", "known_error": "In our tests on 61 crystals, our DFT code and VASP agreed within 0.05 eV on a centre and 1 point on a share nine times in ten, but another choice of orbitals often changes a share by 10 to 60% of itself, and typically moves a centre by 0.1 eV, or by 0.3 for an early metal's d and 0.7 for a metal's p."}, "notes": ["Our DFT code projects the states on free atoms' orbitals, made orthogonal by Löwdin's method, and our own script averages over energy, so counts and shares are approximate.", "A shell's centre is the mean energy of the middle 80% of its filled states, over all its element's atoms, and its marks are the means around their 10% and 90% points. Its count includes its share of the bonds, so a formally empty shell has one too.", "Energies are from the Fermi level, and states are counted down to −12 eV, or −17 for Sc 3d. A shell may have gaps between its marks, so its centre is a mean and needn't be a level. Weight in a distant band can pull a mark far out, and the centre too.", "Densities of states are of both spins, and are converged to about 5%, except beside narrow peaks and in dips. Those at the Fermi level are averaged over about 0.1 eV, so beside a steep edge they take in its tail.", "The rest of the states lies in shells that aren't named, such as most elements' outer s, or in no orbital, as between the atoms. Most metals' empty p shells aren't projected on, so their neighbours' counts and shares take in part of that weight.", "The d shell of Sc is wide enough to take in part of the neighbours' states, so its weight in the filled states and at the Fermi level can be too high.", "These states are calculated without spin–orbit coupling, which would split Pt 5d."], "structure": {"cell": {"a": 4.486, "c": 21.662}, "sites": [["Sc", "6c", 0, 0, 0.1288], ["Sc", "6c", 0, 0, 0.3807], ["Ni", "6c", 0, 0, 0.2542], ["Pt", "3a", 0, 0, 0]], "relaxed_in": "r²SCAN", "starting_structure": "a calculated one from the Alexandria database"}, "values": {"filled_shells": {"Sc 3d": {"electrons_per_atom": 1.9, "centre_eV": -2.07, "lower_mark_eV": -4.5, "upper_mark_eV": -0.4}, "Ni 3d": {"electrons_per_atom": 8.9, "centre_eV": -2.18, "lower_mark_eV": -2.8, "upper_mark_eV": -1.7}, "Pt 5d": {"electrons_per_atom": 8.9, "centre_eV": -4.22, "lower_mark_eV": -4.9, "upper_mark_eV": -2.6}}, "states_at_the_fermi_level_per_eV_per_atom": 0.63, "mean_states_per_eV_per_atom_in_ranges_from_the_fermi_level": {"−1.5 to 0 eV": 0.52, "−0.3 to 0 eV": 0.52, "0 to 0.3 eV": 0.68, "0 to 1.5 eV": 1.12}, "shares_at_the_fermi_level_percent": {"Sc 3d": 53, "Ni 3d": 19, "Pt 5d": 4, "the rest": 24}, "states_at_the_fermi_level_per_eV_per_atom_of_its_element": {"Sc 3d": 0.59, "Ni 3d": 0.42, "Pt 5d": 0.18}}, "ground_state": {"method": "r²SCAN", "program": "our DFT code", "energy_above_hull_meV_per_atom": 82, "magnetic_order": "none"}, "notes_on_the_results": {"notes": ["Within 1.5 eV of the Fermi level the density of states, per eV and atom and averaged over about 0.1 eV, is highest (1.69) at +1.35 eV. Within 1.5 eV of the Fermi level it is lowest (0.34) at −1.10 eV."]}, "run_times": {"this_property": ["Our DFT code, r²SCAN single point with density of states (7 atoms, 9×9×9 k-mesh, 17×17×17 k-mesh for the density of states): 27 s on 16 vCPUs (Intel Xeon)."]}}